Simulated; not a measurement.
{"film": "amorphous In–Ga oxide (In:Ga = 3:1)", "defect": "an oxygen vacancy", "method": "Plane-wave PAW DFT in VASP 6.6.1, with the potentials In_d, Ga_d_GW, Zn, O and H, at 450 eV, in a periodic amorphous cell of about 72 metal atoms, made self-consistent at the one k-point (¼, ¼, ¼). Each run begins with a rough one in PBEsol, which in a charged cell gives a BRMIX warning, as it starts from neutral atoms. Every run is a single point at a structure that r²SCAN relaxed in our DFT code, in a cell that a learned potential had quenched. A defect's structure is a minimum from a search about one site. It needn't be the lowest there, nor its charge the stable one. The cell has one defect for about 100 O, and a uniform background cancels any charge. Its O are matched to the perfect film's by the least movement, which also names any vacant site, and a distance from the defect is from the nearest of that site and its H. r²SCAN and LAK are meta-GGAs, and HSE06 is a screened hybrid. A quadrupole coupling, as NMR sees it, is C_Q = eQV_zz/h, where V_zz is the largest principal value in size of the electric field gradient at the nucleus, with the atoms at rest and no spin. η is that tensor's asymmetry, from 0 to 1, and near 1 the sign of C_Q means little. Q is 2.85783 for ²H, −25.58 for ¹⁷O, 772 for ¹¹⁵In, 107 for ⁷¹Ga and 122 for ⁶⁷Zn, in mb (Pyykkö, Mol. Phys. 116, 1328, 2018), the last good to 8%. The cores are frozen, so their polarisation is left out. The atoms described are any H, any hydroxyl's O, the nearest metal to any H on metal and, where electrons are trapped, the nearby metal or pair of metals whose spheres gain most s electrons in r²SCAN. Beside an H, those must also match the metals that hold the electrons in our DFT code. If that leaves no O or no metal, the most changed one is added, which is that within 4 Å whose 1s level the defect moves most, up or down. In, Ga and Zn count as bonded to O within 2.65, 2.35 and 2.5 Å, and to H within 2.45, 2.2 and 2.25, and H to O within 1.3.", "film's_making": "The film is modelled by 8 cubic, periodic and stoichiometric cells of 180 atoms, with no surface and no hydrogen of their own. A learned potential cooled each from a melt, at 10 K/ps from 1,900 to 700 K, at no pressure. r²SCAN relaxed the cells to zero pressure, though a cube keeps a shear stress of about 1 GPa, and aged them: it put a vacancy (neutral, and +2) or a proton at each O, or a hydride beside each metal atom, relaxed, undid that and relaxed again, and kept any form that was over 0.04 eV lower with no O–O or metal–metal bond. A wider search can still find lower ones. A sputtered or ALD film isn't made so, and its structure may differ.", "known_errors": "Against PySCF's r²SCAN with all electrons in 11 small molecules, the gradients at In, Ga and Zn were on average 10 to 12% too small with the usual potentials, and 2 to 4% with semicore ones, which free the next s and p shells. With either they were about 4% too small at O, and 3% too large at H. In four cells of amorphous InGaZnO₄, semicore potentials raised In's by 10%, Ga's by 9% and Zn's by 4%. No value here is corrected for that. In five defects' cells with the usual potentials, a cutoff of 600 eV or four k-points moved an element's in r²SCAN by under 1% on average. No larger cell was tried, and no second code has repeated a film.", "lab_check": "Against seven measured couplings of Zn, Ga and O in crystalline oxides and hydroxides, r²SCAN's median miss was 20%, which misses our bar of 15%, LAK's 20% and HSE06's 18%. r²SCAN's were 20 to 26% too small at three Ga, 43% at the one Zn, and up to 17% too large at three O. With semicore potentials, which we tried afterwards, its median miss was 18%. We found none at In or H, or in a film.", "series": "Quadrupole couplings: oxygen vacancies in amorphous In–Ga oxide (In:Ga = 3:1)", "cell": {"name": "cell 8, site 91", "atoms_with_no_defect": "In54 Ga18 O108", "side_Å": 13.25, "film's_density_g/cm³": 6.51}, "charge": "+2", "metals_about_the_vacant_site_in_the_perfect_film": "In2Ga2", "atoms_within_4_Å_of_the_defect_or_described_below,_by_their_numbers_in_this_cell,_xyz_in_Å": "the vacant site: 0.00 0.00 0.00; Ga 59: -1.82 -0.45 -1.20; O 164: -0.10 -1.03 -1.98; Ga 63: -0.36 -1.88 1.26; O 105: -0.24 -0.36 2.28; In 29: -0.78 1.62 1.49; In 10: 1.85 -0.67 -1.29; O 171: -2.29 0.56 0.37; O 74: 1.07 -2.34 0.16; O 80: 1.08 2.24 0.75; O 78: -1.64 -2.06 -0.13; O 79: 2.90 1.02 -0.88; O 173: -2.10 1.29 -2.06; O 108: 0.63 2.33 -2.24; Ga 71: 1.41 3.19 -0.84; In 25: -0.31 -3.27 -1.47; In 16: 3.07 1.51 1.18; O 158: 3.26 -0.67 1.41; O 139: -1.65 3.31 0.41", "nuclei": [{"nucleus": "¹⁷O of atom 74", "is": "the most changed O within 4 Å", "neighbours_(and_how_many_O_each_metal_has)": "Ga at 1.87 Å (4 O), Ga at 1.92 Å (4 O), In at 2.33 Å (6 O), In at 2.34 Å (5 O)", "from_the_defect_Å": 2.58, "in_the_perfect_film": "Ga at 1.85 Å (4 O), Ga at 1.88 Å (5 O), In at 2.30 Å (6 O), In at 2.44 Å (6 O)", "moved_from_there_Å": 0.12, "in_the_perfect_film_in_r²SCAN": {"C_Q_MHz": 2.84, "η": 0.75}, "C_Q_MHz": {"r²SCAN": 3.49, "LAK": 3.34, "HSE06": 3.52}, "η": {"r²SCAN": 0.11, "LAK": 0.12, "HSE06": 0.1}}, {"nucleus": "¹¹⁵In of atom 10", "is": "the most changed metal within 4 Å", "neighbours": "O at 2.03, 2.10, 2.10, 2.20 and 2.34 Å; nearest metal Ga at 3.19 Å", "from_the_defect_Å": 2.36, "in_the_perfect_film": "O at 2.10, 2.12, 2.14, 2.14, 2.32 and 2.44 Å; nearest metal In at 3.20 Å", "moved_from_there_Å": 0.24, "in_the_perfect_film_in_r²SCAN": {"C_Q_MHz": 285, "η": 0.62}, "C_Q_MHz": {"r²SCAN": -255, "LAK": -251, "HSE06": -270}, "η": {"r²SCAN": 0.66, "LAK": 0.66, "HSE06": 0.65}}], "other_atoms_within_4_Å": {"columns": "the atom (and its neighbours), its distance from the defect in Å, C_Q in MHz in the perfect film in r²SCAN, the same here in r²SCAN, LAK and HSE06, and η here in r²SCAN", "rows": ["Ga 59 (5 O, was 6 O) 2.23 20.0 18.9 18.9 19.5 0.23", "O 164 (In3Ga) 2.23 -1.08 2.90 2.80 2.92 0.31", "Ga 63 (4 O, was 5 O) 2.29 18.2 21.9 21.9 22.8 0.08", "O 105 (In2Ga, was In2Ga2) 2.32 -3.34 4.09 3.82 4.26 0.71", "In 29 (5 O, was 6 O) 2.34 -134 192 189 202 0.46", "O 171 (In3Ga) 2.39 2.32 4.10 3.98 4.15 0.42", "O 80 (In2Ga) 2.60 3.29 4.62 4.28 4.91 0.31", "O 78 (In2Ga2) 2.64 1.03 1.12 1.10 1.06 0.76", "O 79 (In3, was In3Ga) 3.20 1.93 4.61 4.39 4.82 0.41", "O 173 (In2Ga2) 3.22 3.64 3.20 3.02 3.28 0.27", "O 108 (InGa2) 3.29 -5.60 -5.07 -4.83 -5.20 0.90", "Ga 71 (4 O, was 5 O) 3.59 -21.2 23.0 23.1 23.5 0.80", "In 25 (6 O) 3.60 183 104 102 111 0.13", "In 16 (5 O, was 6 O) 3.61 258 297 292 309 0.22", "O 158 (In2Ga) 3.62 4.87 5.07 4.78 5.30 0.74", "O 139 (In3) 3.72 5.40 5.67 5.23 5.99 0.30"]}, "run_times": ["r²SCAN ground state, with core levels and field gradients, in VASP, 2 runs (179 to 180 atoms): 496 to 824 s each on 16 vCPUs (AMD EPYC).", "LAK ground state, with core levels and field gradients, in VASP (179 atoms): 796 s on 16 vCPUs (Intel Xeon).", "HSE06 ground state, with core levels and field gradients, in VASP (179 atoms): 3,148 s on 16 vCPUs (AMD EPYC)."]}